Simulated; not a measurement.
{"formula": "Cs4CaPu3O12", "space_group": "R-3", "property": "magnetic ordering temperature, exchange couplings and magnons", "method": {"name": "r²SCAN+U (U = 1 eV on Pu) fit to collinear orders' energies, with a classical Monte Carlo", "program": "The DFT code and UppASD 6.0.2", "known_error": "Our tests had too few crystals with such spins to give its error."}, "notes": ["These values belong to the calculated collinear order, which may well not be the real one, and another order would have others.", "The couplings are from the energies of collinear orders, with the relaxed crystal held. 19 runs were made, in cells of up to 40 atoms. The k-meshes have 18 to 27 points.", "The Curie–Weiss temperature is much rougher than an ordering temperature, and can have the wrong sign where couplings compete.", "With the same couplings, quantum spins S would have mean-field and Curie–Weiss temperatures (S + 1)/S times as large as these classical ones.", "With a U the couplings and magnons may still be too strong. Classical spins order too low, which can hide that in the temperature.", "The remaining notes are on the crystal's structure and ground state.", "The crystal's structure is within 0.1 Å of space group Im-3.", "An order of f orbitals can distort a crystal far more here than it really does.", "r²SCAN+U can choose the wrong magnetic order, or give one to a crystal that really has none."], "caution": "Some of these results are doubtful; see the notes after them.", "structure": {"cell": {"a": 12.483, "c": 7.622}, "sites": [["Cs", "3a", 0, 0, 0], ["Cs", "9e", 0.5, 0, 0], ["Ca", "3b", 0, 0, 0.5], ["Pu", "9d", 0.5, 0, 0.5], ["O", "18f", 0.0138, 0.2567, 0.9856], ["O", "18f", 0.092, 0.1862, 0.6879]], "relaxed_in": "r²SCAN+U (U = 1 eV on Pu)", "starting_structure": "a calculated one from the Alexandria database"}, "values": {"curie_temperature_K": null}, "ground_state": {"method": "r²SCAN+U", "program": "dft", "energy_above_hull_meV_per_atom": 47, "magnetic_order": "ferromagnetic", "kind_of_order_is_decided_in_this_method": false}, "notes_on_the_results": {"notes": ["Because of the f moments of Pu, none of the figures below is given as a value.", "They are fitted to E = −Σ J e·e over pairs of unit vectors, so a positive J favours parallel spins. There are 10 couplings, out to 8.8 Å, which take in those of longer bonds. Of the couplings, 1 is too small to tell from none, and taken as none. The fit misses the energies by 0.00 meV per spin, where those energies span 1.4 meV per spin. The spins are Pu 2.0 μB, by the orders' net moments. Spin–orbit coupling is left out, and the functional describes the f moments of Pu badly, so what follows may be far from the truth.", "The chief couplings in meV, each with the first atom's number of such neighbours: Pu–Pu +0.36 (4 at 4.41 Å), +0.11 (4 at 6.24 Å), +0.06 (4 at 6.24 Å), −0.01 (2 at 7.62 Å), −0.01 (2 at 7.64 Å), +0.01 (2 at 7.64 Å), −0.39 (2 at 8.82 Å), −0.17 (2 at 8.82 Å), +0.06 (2 at 8.82 Å).", "All of one atom's couplings add up to: Pu +1.05 meV.", "Cooled in UppASD, the model ends in a spiral or canted state, 0.26 meV per spin below this order. That gain is 33.0% of the cooled state's energy. In that state the Pu–Pu pairs at 4.41 Å that are parallel in this order have a mean cosine of +0.34, and the Pu–Pu pairs at 8.82 Å that are parallel in this order have a mean cosine of −0.33.", "In a classical Monte Carlo (UppASD) the cooled state orders at 2.8 K, against 6.2 K in mean field. That state isn't the collinear order that was calculated. The order's stiffness depends on distant couplings, which stand in for all longer ones, so the Monte Carlo's figure is rough. The Curie–Weiss temperature is +4.1 K for these classical spins.", "The fit has strong couplings of opposite signs at about 8.8 Å. They may stand in for a longer bond that it lacks, in which case its ordering temperature and magnons may be far off.", "The remaining notes are on the crystal's structure and ground state.", "The crystal's relaxation began in space group Im-3m with 20 atoms in the primitive cell, and didn't keep that symmetry.", "The ground state's moments on plutonium are the spins alone, without the orbital moments that spin–orbit coupling brings. The real moments on plutonium, and their order, may be quite different, or they may vanish.", "The magnetic order is undecided, since the lowest states are too close to rank with confidence.", "The gap depends on the order: in r²SCAN+U and on the same k-points, another state, with opposed spins and no net moment, has a gap that is 0.08 eV wider."]}, "run_times": {"this_property": ["r²SCAN+U single point, 18 runs (spin-polarised): from 33 s (20 atoms, 3×3×3 k-mesh) to 6.6 min (40 atoms, 18 k-points) on 16 vCPUs, summing to 48 min.", "r²SCAN+U single point (20 atoms, 3×3×3 k-mesh, spin-polarised): 77 s on 4 vCPUs (Intel Xeon).", "UppASD, classical Heisenberg Monte Carlo temperature scan with the model's ground state (3 spins and 36 couplings per cell, supercells of some thousands of spins): 20 s on 16 vCPUs (Intel Xeon).", "Together these used 13 vCPU-hours."]}}